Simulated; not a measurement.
{"formula": "Cr2FeNi", "space_group": "Cmm2", "property": "plasma frequency and Fermi velocity", "method": {"name": "r²SCAN", "program": "The DFT code and BoltzTraP2 26.3.1", "known_error": "In our tests on 28 metals, its plasma frequencies missed the measured ones by 13% in the median and were mostly too high, most of all in the magnets Fe and FeSn, at 1.7 and 2.6 times the measured."}, "notes": ["BoltzTraP2 interpolated the bands from 2452 irreducible k-points. The sums over the Fermi surface are at 300 K, without spin–orbit coupling. The plasma frequency is Drude's, unscreened. All electrons are taken to have one mean free path λ, which isn't calculated. Correlations that make electrons heavier are left out.", "These are the figures of the magnetic order that is given, and can change much with that order.", "The remaining notes are on the crystal's structure and ground state.", "r²SCAN puts the magnetic metals Cr, Fe and Co too low in energy beside many of their compounds, so one that has been made can seem unstable, most of all where that element is among its competing phases.", "r²SCAN can give a metal moments that are too large, or that the real one lacks, and can choose the wrong order."], "caution": "The crystal's structure or ground state is in some doubt; see the notes after the results.", "structure": {"cell": {"a": 3.048, "b": 3.944, "c": 8.037}, "sites": [["Cr", "2a", 0, 0, 0], ["Cr", "2b", 0, 0.5, 0.2617], ["Fe", "2a", 0, 0, 0.5233], ["Ni", "2b", 0, 0.5, 0.755]], "relaxed_in": "r²SCAN", "starting_structure": "a calculated one from the Alexandria database"}, "values": {"plasma_frequency_eV": 2.96, "rms_fermi_velocity_1e5_m_per_s": 2.21, "resistivity_times_mean_free_path_1e-16_ohm_m2": 15.0, "lowest_plasma_frequency_eV": 2.38, "highest_plasma_frequency_eV": 3.56, "resistivity_times_mean_free_path_along_best_axis_1e-16_ohm_m2": 10.6, "resistivity_times_mean_free_path_along_worst_axis_1e-16_ohm_m2": 23.0, "spin_polarisation_of_current_percent": 27}, "ground_state": {"method": "r²SCAN", "program": "dft", "energy_above_hull_meV_per_atom": 155, "magnetic_order": "ferrimagnetic"}, "notes_on_the_results": {"notes": ["The plasma frequency is 3.56 eV along b, 2.83 along a and 2.38 along c, with a root mean square of 2.96.", "The resistivity times λ is 10.6 × 10⁻¹⁶ Ω m² along b, 16.1 along a and 23.0 along c, with a harmonic mean of 15.0.", "The mean plasma frequency is 2.36 eV for the majority spin and 1.79 eV for the minority spin, which add in squares. In these sums the two spins have 0.27 and 0.56 states per eV and atom, with root-mean-square velocities of 3.09 and 1.63 × 10⁵ m/s. With one relaxation time, the current's spin polarisation is 27%, in favour of the majority spin.", "The remaining notes are on the crystal's structure and ground state.", "In its magnetic order, a distortion shifts atoms by up to 0.04 Å, which is averaged out in the structure that is given."]}, "run_times": {"this_property": ["r²SCAN single point with band energies, 12 runs (8 atoms, 1,024 k-points, spin-polarised): from 2.1 min (bands at 320 k-points) to 6.1 min (bands at 346 k-points) on 4 vCPUs (Intel Xeon), summing to 39 min.", "BoltzTraP2, band interpolation and Boltzmann transport, 4 runs (8 atoms, 13 bands): from 6 s (142 irreducible k-points) to 50 s (2,452 irreducible k-points) on 4 vCPUs, summing to 76 s.", "Together these used 2.7 vCPU-hours."]}}